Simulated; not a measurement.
{"formula": "La2GeTaN5", "space_group": "Cmc2_1", "property": "band gap", "method": {"name": "HSE06, without phonons or spin–orbit coupling, but for the values that name the coupling", "program": "dft", "known_error": "In our tests on 150 semiconductors to which it gave 1 to 4 eV, HSE06 missed the measured gap by 0.3 eV on average, and was up to about 1 eV too narrow in ionic ones."}, "notes": ["HSE06's band edges were sought on its k-mesh, at points where the ground state's bands lie at or near their edges, and where its own levels pointed to a narrower gap. So a place that symmetry doesn't fix is usually taken from those bands, and is only rough.", "The change that spin–orbit coupling makes to the gap is from HSE06 made self-consistent with it.", "Coordinates of k are in the reciprocal axes of the conventional cell."], "structure": {"cell": {"a": 3.255, "b": 14.723, "c": 10.397}, "sites": [["La", "4a", 0, 0.1121, 0], ["La", "4a", 0, 0.1264, 0.3805], ["Ge", "4a", 0, 0.4472, 0.2376], ["Ta", "4a", 0, 0.2171, 0.6685], ["N", "4a", 0, 0.0473, 0.6441], ["N", "4a", 0, 0.2876, 0.0399], ["N", "4a", 0, 0.3199, 0.2997], ["N", "4a", 0, 0.3443, 0.6858], ["N", "4a", 0, 0.499, 0.8962]], "relaxed_in": "r²SCAN", "starting_structure": "a calculated one from the Alexandria database"}, "values": {"band_gap_eV": 1.46, "gap_type": "indirect", "valence_top_at": "near k = (0.09, 0, 0)", "conduction_bottom_at": "zone-boundary point k = (0, 1, 0)", "least_direct_gap_eV": 1.76, "least_direct_gap_at": "near k = (0, 0.61, 0)", "band_gap_with_spin_orbit_eV": 1.44, "least_direct_gap_with_spin_orbit_eV": 1.75}, "ground_state": {"method": "r²SCAN", "program": "dft", "energy_above_hull_meV_per_atom": 74, "band_gap_eV": 0.91, "band_gap_with_spin_orbit_eV": 0.91, "magnetic_order": "none"}, "run_times": {"this_property": ["HSE06 single point with band energies, 2 runs (18 atoms): 20 s (20 k-points, bands at 2 k-points) and 61 s (81 k-points, bands at 6 k-points) on 16 vCPUs (AMD EPYC).", "HSE06+SOC single point with band energies (18 atoms, 20 k-points, bands at 2 k-points): 2.5 min on 16 vCPUs (AMD EPYC).", "Together these used 61 vCPU-minutes."]}}